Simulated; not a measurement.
{"formula": "FeRu4ZnGa2", "space_group": "P4/mmm", "property": "Bader charges", "method": {"name": "r²SCAN, with Bader's analysis of the density", "program": "our DFT code", "known_error": "In our tests on over 100 crystals, our DFT code's and VASP's mean charges of an element differed by 0.01 e in the median, and by about 0.3 e at most, in perchlorates, where our DFT code's match a calculation with all the electrons."}, "notes": ["Sites are numbered by element in the order of the structure's list, and are given only where an element's atoms differ by 0.05 e or more.", "A Bader charge is not an oxidation state: in a salt it's usually smaller, and in an alloy it also counts how the atoms share the space.", "Our own script averages the atoms' charges, and gives any maximum of the density on a bond between two like atoms of a non-metal or metalloid to those atoms.", "Electrons between the atoms, as in an electride, count as an atom's unless the density has a maximum there.", "The remaining notes are on the crystal's structure and ground state.", "r²SCAN puts the magnetic metals Cr, Fe and Co too low in energy beside many of their compounds, so one that has been made can seem unstable, most of all where that element is among its competing phases.", "r²SCAN can give a metal moments that are too large, or that the real one lacks, and can choose the wrong order."], "structure": {"cell": {"a": 4.21, "c": 5.988}, "sites": [["Fe", "1a", 0, 0, 0], ["Ru", "4i", 0, 0.5, 0.2461], ["Zn", "1d", 0.5, 0.5, 0.5], ["Ga", "1b", 0, 0, 0.5], ["Ga", "1c", 0.5, 0.5, 0]], "relaxed_in": "r²SCAN", "starting_structure": "a calculated one from the Open Quantum Materials Database"}, "values": {"mean_charges_e": {"Fe": 0.59, "Ru": -0.47, "Zn": 0.39, "Ga": 0.46}, "charges_of_unlike_sites_e": {"Ga1": 0.42, "Ga2": 0.49}, "mean_basin_volumes_Å3": {"Fe": 10.0, "Ru": 16.0, "Zn": 10.3, "Ga": 11.0}}, "ground_state": {"method": "r²SCAN", "program": "our DFT code", "energy_above_hull_meV_per_atom": 43, "magnetic_order": "antiferromagnetic"}, "run_times": {"this_property": ["Our DFT code, r²SCAN single point with Bader charges (16 atoms, 432 k-points, spin-polarised): 46 s on 16 vCPUs (AMD EPYC)."]}}